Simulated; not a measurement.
{"capacitor": "A film of wurtzite Al₀.₆₇Sc₀.₃₃N (0001), 8 cation planes thick, at the polar bulk's lattice, on Al(111) and under Ru(0001)", "model": "It's a periodic stack at 0 K, which starts as one domain with abrupt, coherent interfaces, though the search may move their outermost anions. The two electrodes' slabs touch across the cell's boundary, which shorts the capacitor. The cell's area is 82.9 Å², each plane has 9 of the film's cations, and the electrodes are strained onto it. The alloy is one ordered arrangement, with the same composition in every layer, and its rarer cations in zigzag chains of neighbours across the film, so its gap can differ from a random alloy's. Unless a change is named, the film starts stoichiometric, in whole bilayers. Polarisation is counted from the flat, layered form's, so it points to the metal-polar face.", "method": "Plane-wave PAW DFT in VASP 6.6.1 at 520 eV, with 2 irreducible k-points, Gaussian smearing of 0.15 eV and no spin. For each face the learned potential PET-MAD proposed structures, from a basin-hopping search of the registry and the outermost atoms' places, at one orientation of the electrode. Where it found several low ones, they were ranked by three DFT steps each, in a film of 6 cation planes whose middle was held as in the bulk. PET-MAD alone chose the two electrodes' registry on each other. The whole stack's atoms and its third cell vector were then relaxed in r²SCAN+rVV10, with PET-MAD proposing the steps. Every other method is a single point on that structure. A barrier is the distance from the Fermi level to the film's band edge, extrapolated to its outermost cations along the straight line of the electrostatic potential at its middle's atoms, whose slope is the field. In a polar (001) fluorite that line is fitted with a tail from each face, which falls to 31% a plane, so its field is the one that the middle would have without the faces' distortions. r²SCAN+rVV10's edges are those of a crystal that repeats the film's middle, on a Γ-centred mesh and without spin–orbit coupling. Each other method's edges are those, moved by its difference from r²SCAN+rVV10 in the bulk. r²SCAN+rVV10, PBEsol, LDA and RPBE, whose gaps are too small, are each self-consistent in the whole stack, as is TASK, whose gap is wider. The values with HSE06's edges keep r²SCAN+rVV10's potential and Fermi level in the stack. The polarisation is the Berry phase of the crystal that repeats the middle, and the displacement field adds the electrons' response to the film's field, by PBEsol's optical permittivity. A layer's offset is null where it lacks a fifth or more of the bulk's anions. A contact is a pair within 1.2 times the sum of its covalent radii, and isn't a bond where anions lie between two metals.", "known_errors": "These ideal interfaces miss our marks against measured ones, which are rough, oxidised and full of defects. Our 52 barriers with HSE06's edges are a mean of 0.6 eV (28%) off, counting three that we couldn't calculate as wholly wrong, and their changes between electrodes 0.47 eV (94%), with 71% of signs right. In GaN the Fermi level always came out too near the valence band, by up to 1.2 eV. In our own tests, HSE06 in the whole stack differed from its edges alone by a mean of 0.15 eV, and by up to 0.7 (25%). An electrode twice as thick moved two stacks' barriers by up to 0.07 eV (3%), and Quantum ESPRESSO matched VASP's PBEsol barriers to a mean of 0.01 eV (under 1%). The barriers' changes on switching also miss our mark. Eight are a mean of 0.7 eV (130%) from measured ones, which is worse than guessing no change. SrRuO₃'s screening length on BaTiO₃ is 2.1 and 3.4 times two measured ones. An electrode twice as thick moved two stacks' changes by 0.05 eV (14 and 10%). The four built-in voltages that we checked against measurements were a mean of 1.3 V (about 190%) off, and two had the wrong sign. These energies have no measured values to be checked against. Faces of nearly the same energy can have very different barriers, and the search can miss a lower one. Between HfO₂, Hf₀.₅Zr₀.₅O₂ and ZrO₂ on one electrode, beyond the usual shift between those films, 30% of the barriers differed by over 0.25 eV (14% of their mean), and the worst by 2.5 eV, which can reverse the change on switching. So such a difference may come from the face that was found, and not from the film or electrode.", "numerical_checks": {"polarised_upwards": "The relaxation took 17 DFT points, and left a largest force of 0.029 eV/Å. A single point with spin ended with no moment over 0.05 µB. A finer k-mesh moves PBEsol's barriers by up to 0.022 eV (0.8% of its gap), and the voltage across the film from 0.700 to 0.670 V (by 4%).", "polarised_downwards": "The relaxation took 9 DFT points, and left a largest force of 0.021 eV/Å. A single point with spin ended with no moment over 0.05 µB. A finer k-mesh moves PBEsol's barriers by up to 0.016 eV (0.6% of its gap), and the voltage across the film from 0.292 to 0.299 V (by 2%)."}, "doubts": ["Some of these results are doubtful; see the notes after them."], "the_film's_bulk": {"lattice": "stress-free", "atoms_in_its_cell": 12, "that_cell's_r²SCAN+rVV10_edges_A": [5.636, 5.657, 4.96], "angles_deg": [90.0, 90.0, 119.9], "gaps_eV": {"r²SCAN+rVV10": 3.28, "PBEsol": 2.8, "LDA": 2.75, "RPBE": 2.94, "TASK": 3.93, "HSE06": 4.2}, "the_polar_phase's_r²SCAN+rVV10_polarisation_across_the_film_uC_per_cm2": 106.3, "its_PBEsol_optical_permittivity": 5.7}, "the_bottom_electrode": {"crystal": "fcc Al", "face": "Al(111)", "r²SCAN+rVV10_bulk_a_b_c_A": [3.984, 3.984, 3.984], "principal_strains_to_fit_the_film_percent": [0.5, 0.0], "atomic_planes": 5, "atoms_in_its_first_plane": {"Al": 12}}, "the_top_electrode": {"crystal": "hcp Ru", "face": "Ru(0001)", "r²SCAN+rVV10_bulk_a_b_c_A": [2.699, 2.699, 4.255], "principal_strains_to_fit_the_film_percent": [0.8, 0.3], "atomic_planes": 6, "atoms_in_its_first_plane": {"Ru": 13}}, "on_switching": {"about": "Each polarity has its own lowest interfaces, so these include any change in their bonding or registry, which a real electrode may not follow. The effective screening length is ε₀ times the barrier's change over the displacement field's, and is negative where that bonding outweighs the imperfect screening.", "the_bottom_electrode": {"electron_barrier_with_the_polarisation_pointing_away_less_towards_it_eV": {"r²SCAN+rVV10": 0.07, "PBEsol": 0.1, "LDA": 0.12, "RPBE": 0.09, "TASK": 0.0, "the_methods_agree_in_sign": "too close to tell", "PBEsol_on_a_finer_k-mesh": 0.1}, "r²SCAN+rVV10_effective_screening_length_A": 0.003}, "the_top_electrode": {"electron_barrier_with_the_polarisation_pointing_away_less_towards_it_eV": {"r²SCAN+rVV10": -0.51, "PBEsol": -0.51, "LDA": -0.49, "RPBE": -0.5, "TASK": -0.51, "the_methods_agree_in_sign": "yes", "PBEsol_on_a_finer_k-mesh": -0.47}, "r²SCAN+rVV10_effective_screening_length_A": -0.021}, "built-in_voltage_as_the_top's_electron_barrier_less_the_bottom's_interpolated_to_no_displacement_field_V": {"r²SCAN+rVV10": 0.51, "PBEsol": 0.49, "LDA": 0.5, "RPBE": 0.47, "TASK": 0.54, "the_methods_agree_in_sign": "yes"}, "mean_of_the_two_electron_barriers_upwards_less_downwards_eV": {"r²SCAN+rVV10": 0.29, "PBEsol": 0.3, "LDA": 0.3, "RPBE": 0.29, "TASK": 0.25, "the_methods_agree_in_sign": "yes"}, "energy_polarised_upwards_less_downwards_J_per_m2": {"r²SCAN+rVV10": -0.84, "PBEsol": -0.77, "LDA": -0.73, "RPBE": -1.07, "the_methods_agree_in_sign": "yes", "PBEsol_on_a_finer_k-mesh": -0.74}, "r²SCAN+rVV10_voltage_on_the_top_electrode_that_would_make_both_equally_stable_to_first_order_V": 0.39}, "polarised_upwards": {"outcome": "It stays polar, with 105% of the bulk's polarisation across its middle.", "between_the_outermost_cation_planes_A": 17.49, "barriers_at_the_bottom_and_top_eV": {"HSE06's edges on r²SCAN+rVV10's line-up": {"for_electrons": [1.44, 2.18], "for_holes": [2.92, 2.17]}, "r²SCAN+rVV10": {"for_electrons": [1.1, 1.84], "for_holes": [2.34, 1.6]}, "PBEsol": {"for_electrons": [0.86, 1.56], "for_holes": [2.1, 1.4]}, "LDA": {"for_electrons": [0.81, 1.5], "for_holes": [2.1, 1.4]}, "RPBE": {"for_electrons": [0.97, 1.65], "for_holes": [2.13, 1.45]}, "TASK": {"for_electrons": [1.43, 2.24], "for_holes": [2.65, 1.85]}, "PBEsol_on_a_finer_k-mesh": {"for_electrons": [0.87, 1.53], "for_holes": [2.09, 1.42]}}, "upward_field_in_the_film_MV_per_cm": {"r²SCAN+rVV10": 4.3, "PBEsol": 4.0, "LDA": 4.0, "RPBE": 3.9, "TASK": 4.6}, "r²SCAN+rVV10_in_the_middle": {"upward_polarisation_of_its_structure_at_no_field_uC_per_cm2": 111.1, "upward_displacement_field_uC_per_cm2": 113.3, "strain_across_the_film_percent": 0.5}, "r²SCAN+rVV10_cation_planes_from_the_bottom": {"height_A": [0.0, 2.5, 5.01, 7.5, 9.99, 12.48, 14.96, 17.49], "cations'_offset_above_their_layer's_anions_A": [0.51, 0.53, 0.53, 0.53, 0.53, 0.53, 0.52, 0.57], "that_offset_in_the_bulk_A": [0.5, 0.5, 0.5, 0.5, 0.5, 0.5, 0.5, 0.5], "states_at_the_Fermi_level_per_eV_and_cation": [0.026, 0.003, 0.00043, 9.7e-05, 0.00034, 0.0013, 0.014, 0.055], "cations'_mean_Bader_charge_e": [2.22, 2.23, 2.22, 2.23, 2.23, 2.23, 2.22, 2.12]}, "r²SCAN+rVV10_interfaces": {"bottom": {"outermost_cations_to_the_electrode's_first_plane_A": 2.6, "that_plane's_buckling_A": 0.86, "outermost_non-metals'_heights_beyond_those_cations_A": {"N": [0.37, 0.37, 0.38, 0.57, 0.57, 0.58, 0.58, 0.58, 0.58]}, "contacts_from_the_film_to_the_electrode": [{"pair": "N–Al", "per_nm2": 10.9, "shortest_and_mean_A": [1.92, 1.94]}, {"pair": "Sc–Al", "per_nm2": 14.5, "shortest_and_mean_A": [2.97, 3.26]}], "Bader_charge_of_the_electrode's_nearer_half_e_per_nm2": 5.78, "outermost_non-metals'_mean_Bader_charges_e": {"N": -2.28}, "search": "PET-MAD relaxed 192 structures, and DFT tried 4. In J/m² over the chosen one they had 0.00, 0.04, 0.10, 0.17 in r²SCAN+rVV10, roughly, and 0.00, 0.01, 0.04, 0.07 on PET-MAD."}, "top": {"outermost_cations_to_the_electrode's_first_plane_A": 2.53, "that_plane's_buckling_A": 0.19, "outermost_non-metals'_heights_beyond_those_cations_A": {"N": [-0.61, -0.61, -0.61, -0.6, -0.57, -0.57, -0.56, -0.56, -0.44]}, "contacts_from_the_film_to_the_electrode": [{"pair": "Al–Ru", "per_nm2": 15.7, "shortest_and_mean_A": [2.6, 2.86]}, {"pair": "Sc–Ru", "per_nm2": 14.5, "shortest_and_mean_A": [2.76, 3.23]}], "Bader_charge_of_the_electrode's_nearer_half_e_per_nm2": -4.39, "outermost_non-metals'_mean_Bader_charges_e": {"N": -2.2}, "search": "PET-MAD relaxed 192 structures, and DFT tried 2. In J/m² over the chosen one they had 0.00, 0.01 in r²SCAN+rVV10, roughly, and 0.00, 0.03 on PET-MAD."}}, "r²SCAN+rVV10_structure": {"formula": "Al108N72Sc24Ru78", "cell_A": [[0.0, 9.81, 0.0], [-8.455, 4.905, 0.0], [-2.335, 0.848, 44.861]], "only_these_atoms_are_printed": "those from 0.7 Å inside the outermost cations' planes to 3.7 Å outside", "atoms_x_y_z_A": "Al -2.75 4.92 -3.17; Al -8.38 4.94 -3.17; Al -5.60 9.83 -3.17; Al -4.01 2.69 -2.46; Al -1.17 7.60 -2.46; Al -6.80 7.57 -2.45; Al -1.29 2.17 -2.45; Al -6.92 11.99 -2.45; Al -4.10 7.06 -2.44; Al -3.13 9.86 -2.32; Al -0.29 4.98 -2.31; Al -5.92 4.95 -2.31; N -3.84 3.08 -0.58; N -6.66 7.98 -0.58; N -1.02 1.89 -0.58; N -1.02 7.99 -0.58; N -3.83 6.79 -0.57; N -6.65 11.70 -0.57; N -3.47 9.83 -0.38; N -6.28 4.93 -0.37; N -0.64 4.93 -0.37; Sc -8.45 4.94 -0.20; Sc -2.82 4.93 -0.20; Sc -5.64 9.83 -0.20; Al -2.76 1.71 0.09; Al -5.57 6.61 0.10; Al -8.39 8.15 0.10; Al -2.75 8.16 0.10; Al -8.39 11.52 0.10; Al -5.57 3.25 0.11; N -5.49 12.95 16.88; N -8.33 11.61 16.88; N -2.68 1.82 16.89; N -2.69 8.08 16.89; N -0.08 9.84 16.92; N -2.93 4.94 16.92; N -5.49 6.73 16.93; N -8.32 8.05 16.93; N -5.76 9.85 17.05; Sc -6.48 4.92 17.44; Sc -0.89 4.93 17.44; Sc -3.67 9.87 17.47; Al -0.88 8.20 17.49; Al -3.68 6.60 17.50; Al -3.70 3.30 17.51; Al -0.88 1.65 17.51; Al -6.55 11.51 17.53; Al -6.53 8.18 17.54; Ru -6.04 9.78 19.90; Ru -8.04 7.85 19.95; Ru -5.38 7.08 19.95; Ru -4.73 4.45 20.03; Ru -2.18 3.69 20.03; Ru -6.72 12.40 20.04; Ru -4.11 11.67 20.04; Ru -2.80 6.35 20.04; Ru -1.51 1.06 20.05; Ru -7.38 5.20 20.06; Ru -0.22 5.63 20.06; Ru -3.42 8.98 20.07; Ru -0.86 8.23 20.09"}}, "polarised_downwards": {"outcome": "It stays polar, with 98% of the bulk's polarisation across its middle.", "between_the_outermost_cation_planes_A": 17.34, "barriers_at_the_bottom_and_top_eV": {"HSE06's edges on r²SCAN+rVV10's line-up": {"for_electrons": [1.37, 1.68], "for_holes": [2.75, 2.44]}, "r²SCAN+rVV10": {"for_electrons": [1.03, 1.34], "for_holes": [2.17, 1.87]}, "PBEsol": {"for_electrons": [0.76, 1.05], "for_holes": [1.96, 1.67]}, "LDA": {"for_electrons": [0.69, 1.02], "for_holes": [1.98, 1.65]}, "RPBE": {"for_electrons": [0.88, 1.15], "for_holes": [1.98, 1.71]}, "TASK": {"for_electrons": [1.43, 1.73], "for_holes": [2.42, 2.12]}, "PBEsol_on_a_finer_k-mesh": {"for_electrons": [0.77, 1.06], "for_holes": [1.95, 1.65]}}, "upward_field_in_the_film_MV_per_cm": {"r²SCAN+rVV10": 1.8, "PBEsol": 1.7, "LDA": 1.9, "RPBE": 1.6, "TASK": 1.7}, "r²SCAN+rVV10_in_the_middle": {"upward_polarisation_of_its_structure_at_no_field_uC_per_cm2": -104.2, "upward_displacement_field_uC_per_cm2": -103.4, "strain_across_the_film_percent": 0.0}, "r²SCAN+rVV10_cation_planes_from_the_bottom": {"height_A": [0.0, 2.5, 4.96, 7.44, 9.92, 12.4, 14.87, 17.34], "cations'_offset_above_their_layer's_anions_A": [-0.53, -0.48, -0.49, -0.5, -0.5, -0.49, -0.49, -0.49], "that_offset_in_the_bulk_A": [-0.5, -0.5, -0.5, -0.5, -0.5, -0.5, -0.5, -0.5], "states_at_the_Fermi_level_per_eV_and_cation": [0.044, 0.0059, 0.00055, 0.00013, 6.9e-05, 0.00041, 0.0031, 0.03], "cations'_mean_Bader_charge_e": [2.06, 2.23, 2.23, 2.23, 2.23, 2.23, 2.23, 2.2]}, "r²SCAN+rVV10_interfaces": {"bottom": {"outermost_cations_to_the_electrode's_first_plane_A": 2.7, "that_plane's_buckling_A": 0.03, "outermost_non-metals'_heights_beyond_those_cations_A": {"N": [-0.54, -0.54, -0.54, -0.54, -0.54, -0.53, -0.52, -0.51, -0.51]}, "contacts_from_the_film_to_the_electrode": [{"pair": "Al–Al", "per_nm2": 3.6, "shortest_and_mean_A": [2.75, 2.75]}, {"pair": "Sc–Al", "per_nm2": 10.9, "shortest_and_mean_A": [3.12, 3.12]}], "Bader_charge_of_the_electrode's_nearer_half_e_per_nm2": -2.93, "outermost_non-metals'_mean_Bader_charges_e": {"N": -2.24}, "search": "PET-MAD relaxed 192 structures, and DFT tried 4. In J/m² over the chosen one they had 0.00, 0.02, 0.27, 0.37 in r²SCAN+rVV10, roughly, and 0.00, 0.05, 0.25, 0.30 on PET-MAD."}, "top": {"outermost_cations_to_the_electrode's_first_plane_A": 2.55, "that_plane's_buckling_A": 0.23, "outermost_non-metals'_heights_beyond_those_cations_A": {"N": [0.22, 0.22, 0.22, 0.42, 0.47, 0.53, 0.71, 0.76, 0.82]}, "contacts_from_the_film_to_the_electrode": [{"pair": "N–Ru", "per_nm2": 16.9, "shortest_and_mean_A": [2.07, 2.3]}, {"pair": "Sc–Ru", "per_nm2": 13.3, "shortest_and_mean_A": [2.68, 3.12]}, {"pair": "Al–Ru", "per_nm2": 13.3, "shortest_and_mean_A": [2.69, 2.91]}], "Bader_charge_of_the_electrode's_nearer_half_e_per_nm2": 1.85, "outermost_non-metals'_mean_Bader_charges_e": {"N": -1.93}, "search": "PET-MAD relaxed 192 structures, and DFT tried 2. In J/m² over the chosen one they had 0.00, 0.30 in r²SCAN+rVV10, roughly, and 0.00, 0.29 on PET-MAD."}}, "r²SCAN+rVV10_structure": {"formula": "Al108N72Sc24Ru78", "cell_A": [[0.0, 9.81, 0.0], [-8.455, 4.905, 0.0], [2.404, 4.622, 44.572]], "only_these_atoms_are_printed": "those from 0.7 Å inside the outermost cations' planes to 3.7 Å outside", "atoms_x_y_z_A": "Al -7.53 6.55 -2.72; Al -4.71 11.45 -2.72; Al -1.89 6.54 -2.72; Al -3.32 4.06 -2.70; Al -0.50 8.97 -2.70; Al -0.51 4.12 -2.70; Al -7.50 11.46 -2.70; Al -6.14 8.96 -2.70; Al -4.68 6.55 -2.69; Al -1.86 1.65 -2.69; Al -6.14 4.13 -2.69; Al -3.32 9.03 -2.69; Sc -7.54 9.82 -0.04; Sc -1.90 9.82 -0.03; Sc -4.71 4.92 -0.03; Al -7.53 13.09 0.00; Al -4.71 8.19 0.00; Al -1.89 3.28 0.00; Al -4.71 11.46 0.03; Al -7.53 6.55 0.03; Al -1.89 6.55 0.04; N -8.31 4.91 0.51; N -5.50 9.82 0.51; N -2.67 4.91 0.52; N -0.09 3.14 0.53; N -2.90 1.79 0.54; N -5.73 12.95 0.54; N -2.91 8.05 0.54; N -0.08 6.69 0.54; N -5.72 6.69 0.54; Al -0.05 3.26 17.25; Al -2.80 1.65 17.27; Al -5.62 6.58 17.32; Al -5.62 12.99 17.34; Al -0.05 6.62 17.34; Al -2.81 8.19 17.36; Sc -8.29 4.95 17.38; Sc -2.75 4.90 17.38; Sc -5.67 9.81 17.43; N -7.78 9.85 17.56; N -4.83 4.87 17.56; N -1.90 9.84 17.57; N -1.81 3.12 17.77; N -7.40 6.79 17.81; N -4.57 11.51 17.88; N -1.80 6.74 18.05; N -7.39 12.92 18.10; N -4.60 8.02 18.16; Ru -8.18 9.82 19.79; Ru -1.30 10.17 19.81; Ru -1.80 3.07 19.83; Ru -0.50 7.55 19.85; Ru -7.63 7.13 19.85; Ru -3.87 11.04 19.87; Ru -4.43 3.90 19.87; Ru -6.37 11.80 19.91; Ru -7.03 4.49 19.93; Ru -2.40 5.81 19.94; Ru -5.64 8.97 19.98; Ru -5.02 6.47 19.99; Ru -3.17 8.33 20.02"}}, "notes_on_the_results": {"doubts": ["With the film polarised upwards, the bottom electrode's plane 1, counted from the film, rearranged, with atoms 0.4 Å (rms) from its crystal's sites."]}, "run_times": ["r²SCAN+rVV10 relaxation of the film's bulk crystal in VASP (12 atoms): 1,844 s on 32 vCPUs (AMD EPYC).", "r²SCAN+rVV10, PBEsol, LDA, RPBE, TASK band edges of the film's bulk crystal in VASP (12 atoms): 82 s on 32 vCPUs (Intel Xeon).", "HSE06 band edges of the film's bulk crystal in VASP (12 atoms): 927 s on 32 vCPUs (AMD EPYC).", "r²SCAN+rVV10 Berry phases and PBEsol optical permittivity of the film's bulk crystal in VASP (12 atoms): 672 s on 32 vCPUs (AMD EPYC).", "r²SCAN+rVV10 relaxation of an electrode's bulk crystal in VASP, 2 runs (2 to 4 atoms): 194 to 217 s each on 16 vCPUs (AMD EPYC).", "search for an interface's structure with the learned potential PET-MAD, 4 runs (132 to 150 atoms): 624 to 887 s each on 32 vCPUs (AMD EPYC, Intel Xeon).", "first relaxation of a capacitor with the learned potential PET-MAD, 12 runs (168 to 282 atoms): 15 to 37 s each on 8 vCPUs (AMD EPYC, Intel Xeon).", "r²SCAN+rVV10 relaxation of a capacitor in VASP, with steps from PET-MAD, 14 runs (168 to 282 atoms): 1,197 to 17,777 s each on 32 vCPUs (AMD EPYC, Intel Xeon).", "search for the contact between two electrodes with the learned potential PET-MAD (138 atoms): 60 s on 32 vCPUs (Intel Xeon).", "r²SCAN+rVV10 single point of a capacitor in VASP, with Bader charges by critic2, 2 runs (282 atoms): 3,275 to 3,544 s each on 32 vCPUs (AMD EPYC, Intel Xeon).", "PBEsol, LDA, RPBE single points of a capacitor in VASP, 2 runs (282 atoms): 2,494 to 5,076 s each on 32 vCPUs (AMD EPYC, Intel Xeon).", "PBEsol single point of a capacitor in VASP, 2 runs (282 atoms): 2,984 to 5,239 s each on 32 vCPUs (AMD EPYC).", "r²SCAN+rVV10 single point of a capacitor with spin in VASP, 2 runs (282 atoms): 9,425 to 10,810 s each on 32 vCPUs (AMD EPYC, Intel Xeon).", "TASK single point of a capacitor in VASP, 2 runs (282 atoms): 4,538 to 4,936 s each on 32 vCPUs (AMD EPYC).", "r²SCAN+rVV10 band edges and Berry phase of a crystal that repeats the film's middle in VASP, 2 runs (12 atoms): 70 to 84 s each on 32 vCPUs (AMD EPYC, Intel Xeon)."]}